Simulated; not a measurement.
{"formula": "TlBr", "space_group": "Pm-3m", "property": "the band gap in the modified Becke–Johnson potential, a semilocal stand-in for a hybrid", "method": {"name": "the mBJ potential, starting from the crystal as relaxed in r²SCAN+rVV10", "program": "VASP 6.6.1", "run_in": "mBJ", "in_general": "Tran and Blaha's potential (2009) is made for gaps. It is self-consistent on the ground state's structure and magnetic order, without spin–orbit coupling. In our tests against measured gaps, it erred by 0.2 eV without bias for 29 common s–p semiconductors, where r²SCAN was 0.55 too low. mBJ averaged 0.7 too low for wide-gap insulators, 0.4 for empty d shells and 1.3 for copper(I). Open d shells can be far off. VASP gives the potential and its levels, and our own scripts find the band edges.", "caveats": ["The authors of mBJ fitted its two parameters to the measured band gaps of 23 solids, and this crystal may have been among them."]}, "values": {"band_gap_in_mBJ_in_eV": 2.78, "excess_of_the_least_direct_gap_over_the_band_gap_in_mBJ_in_eV": 0}, "structure": {"cell": {"a": 3.946}, "sites": [["Tl", "1a", 0, 0, 0], ["Br", "1b", 0.5, 0.5, 0.5]], "relaxed_in": "r²SCAN+rVV10", "starting_structure": "a measured one from the Crystallography Open Database"}, "notes_on_the_results": {"notes": ["Band gap in mBJ, by VASP, on the structure that r²SCAN+rVV10 gave: 2.78 eV, direct, at X.", "The potential's strength c, which follows from the cell's mean of |∇ρ|/ρ, is 1.28. Becke and Johnson's own potential has c = 1.", "Band gap in r²SCAN+rVV10 itself, by our DFT code in the ground state: 2.18 eV, direct, at X."]}, "run_times": {"this_calculation": ["VASP, mBJ ground state and band-edge search (2 atoms, 128 k-points): 57 s on 16 vCPUs (AMD EPYC)."]}}